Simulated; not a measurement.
{"formula": "NpCl4", "space_group": "C2/m", "property": "magnetic ordering temperature, exchange couplings and magnons", "method": {"name": "r²SCAN+rVV10 fit to collinear orders' energies, with a classical Monte Carlo", "program": "The DFT code and UppASD 6.0.2", "known_error": "Our tests had too few crystals with such spins to give its error."}, "notes": ["These values belong to the calculated collinear order, which may well not be the real one, and another order would have others.", "The couplings are from the energies of collinear orders, with the relaxed crystal held. 19 runs were made, in cells of up to 20 atoms. The k-meshes have 18 to 45 points.", "The Curie–Weiss temperature is much rougher than an ordering temperature, and can have the wrong sign where couplings compete.", "With the same couplings, quantum spins S would have mean-field and Curie–Weiss temperatures (S + 1)/S times as large as these classical ones.", "The remaining notes are on the crystal's structure and ground state.", "A partly filled 5f shell has several states in r²SCAN, and a calculation can end in one that is up to 0.1 eV per atom above the lowest, with another gap and another ranking of the magnetic orders.", "The ground state's moments on neptunium are the spins alone, without the orbital moments that spin–orbit coupling brings. The real moments on neptunium, and their order, may be quite different, or they may vanish.", "r²SCAN puts the filled 5f levels of neptunium too high and the empty ones too low, so the real gap may be much wider than r²SCAN's, as it was by 1.5 to 2 eV in our tests of three dioxides.", "r²SCAN+rVV10 can choose the wrong magnetic order, or give one to a crystal that really has none."], "caution": "The crystal's structure or ground state is in some doubt; see the notes after the results.", "values": {"curie_temperature_K": null}, "structure": {"cell": {"a": 10.815, "b": 8.303, "c": 6.18, "beta": 105.73}, "sites": [["Np", "4i", 0.2016, 0, 0.4606], ["Cl", "4i", 0.069, 0, 0.768], ["Cl", "4i", 0.3638, 0, 0.2437], ["Cl", "8j", 0.1439, 0.2929, 0.2567]], "relaxed_in": "r²SCAN+rVV10", "starting_structure": "a guess, made by putting other elements into another crystal's structure, and relaxing or resizing it with learned potentials"}, "ground_state": {"method": "r²SCAN+rVV10", "program": "dft", "energy_above_hull_meV_per_atom": 9, "magnetic_order": "ferromagnetic", "kind_of_order_is_decided_in_this_method": false}, "notes_on_the_results": {"notes": ["Because of the f moments of Np, none of the figures below is given as a value.", "They are fitted to E = −Σ J e·e over pairs of unit vectors, so a positive J favours parallel spins. There are 10 couplings, out to 8.3 Å, which take in those of longer bonds. The fit has no separate term for one bond within that reach, at 7.68 Å, so its coupling is either missing or taken in by others. The fit misses the energies by 0.00 meV per spin, where those energies span 5.4 meV per spin. The spins are Np 3.0 μB, by the orders' net moments. Spin–orbit coupling is left out, and the functional describes the f moments of Np badly, so what follows may be far from the truth.", "The chief couplings in meV, each with the first atom's number of such neighbours: Np–Np +1.92 (2 at 4.28 Å), +1.35 (1 at 4.52 Å), −0.09 (1 at 6.16 Å), +0.08 (2 at 6.18 Å), −0.02 (1 at 6.34 Å), +0.11 (4 at 6.82 Å), +0.08 (2 at 7.35 Å), −0.01 (1 at 7.92 Å), +0.02 (4 at 8.16 Å), 0.00 (2 at 8.30 Å).", "All of one atom's couplings add up to: Np +5.89 meV.", "In the model this order is stable against every small turn, so no spiral, canting or other order lies lower.", "In a classical Monte Carlo (UppASD) it orders at 13 K, against 23 K in mean field. The Curie–Weiss temperature is +23 K for these classical spins.", "Magnons, by UppASD's linear spin-wave theory without anisotropy: their band is 7.2 meV wide, and the stiffness D of ħω = Dq² is 10 meV Å², the geometric mean of three principal values that run from 3.0 to 26. That is an exchange stiffness A of 0.09 pJ/m.", "The remaining notes are on the crystal's structure and ground state.", "The crystal's relaxation moved far from the starting structure.", "The crystal lies 9 meV per atom above another structure of this formula, one built by analogy with a form of ThCl₄, in space group I4_1/a.", "The magnetic order is undecided, since the lowest states are too close to rank with confidence."]}, "run_times": {"this_property": ["r²SCAN+rVV10 single point, 2 runs (10 atoms, 45 k-points, spin-polarised): 84 s to 2.8 min each on 4 vCPUs (Intel Xeon).", "r²SCAN+rVV10 single point, 17 runs (20 atoms, spin-polarised): from 54 s (24 k-points) to 3.4 min (18 k-points) on 16 vCPUs (Intel Xeon), summing to 24 min.", "UppASD, classical Heisenberg Monte Carlo temperature scan with the model's ground state and spin waves (2 spins and 20 couplings per cell, supercells of some thousands of spins): 26 s on 16 vCPUs (AMD EPYC).", "Together these used 6.9 vCPU-hours."]}}